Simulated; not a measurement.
{"formula": "ScPt", "space_group": "Cmcm", "property": "Bader charges", "method": {"name": "r²SCAN, with Bader's analysis of the density", "program": "our DFT code", "known_error": "In our tests on over 100 crystals, our DFT code's and VASP's mean charges of an element differed by 0.01 e in the median, and by about 0.3 e at most, in perchlorates, where our DFT code's match a calculation with all the electrons."}, "notes": ["A Bader charge is not an oxidation state: in a salt it's usually smaller, and in an alloy it also counts how the atoms share the space.", "Our own script averages the atoms' charges, and gives any maximum of the density on a bond between two like atoms of a non-metal or metalloid to those atoms.", "Electrons between the atoms, as in an electride, count as an atom's unless the density has a maximum there.", "The values leave out spin–orbit coupling."], "caution": "The crystal's structure or ground state is in some doubt; see the notes after the results.", "structure": {"cell": {"a": 3.408, "b": 9.917, "c": 4.399}, "sites": [["Sc", "4c", 0, 0.1388, 0.25], ["Pt", "4c", 0, 0.4104, 0.25]], "relaxed_in": "r²SCAN", "starting_structure": "a calculated one from the Alexandria database"}, "values": {"mean_charges_e": {"Sc": 1.66, "Pt": -1.66}, "mean_basin_volumes_Å3": {"Sc": 10.6, "Pt": 26.6}}, "ground_state": {"method": "r²SCAN", "program": "our DFT code", "energy_above_hull_meV_per_atom": 37, "magnetic_order": "none"}, "notes_on_the_results": {"notes": ["The remaining notes are on the crystal's structure and ground state.", "The crystal lies 37 meV per atom above another structure of this formula, one from OQMD in space group Cmcm too but with its atoms arranged differently.", "Another structure of this formula, a measured one (COD 1523662) in space group Pm-3m, lies 21 meV per atom below the crystal."]}, "run_times": {"this_property": ["Our DFT code, r²SCAN single point with Bader charges (4 atoms, 3,000 k-points): 40 s on 4 vCPUs (Intel Xeon)."]}}